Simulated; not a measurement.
{"formula": "Sr3In2As4", "space_group": "C2/c", "property": "relaxed structure and formation energy", "method": {"name": "r²SCAN+rVV10", "program": "dft"}, "notes": ["A learned potential took the relaxation's first steps, and DFT finished it. No distortion of lower symmetry was looked for, except any that an order of spins or orbitals brings, so the crystal may be unstable against one.", "The hull is built from a list of measured and predicted phases of these elements, in the same method. Most of those were relaxed by a learned potential and then loosely by DFT, which in a few left the potential's cell as it was.", "A label such as Sr1 counts that element's sites, in the structure's order.", "The formation energy is relative to fcc Sr (ferromagnetic in r²SCAN+rVV10, unlike the real metal; the moments lower that metal by about 8 meV per Sr atom), fcc In and grey As."], "caution": "Some of these results are doubtful; see the notes after them.", "values": {"formation_energy_eV_per_atom": -1.045, "energy_above_hull_meV_per_atom": 22, "cohesive_energy_eV_per_atom": 3.64, "band_gap_eV": 1.04, "gap_is_direct": true, "least_direct_gap_eV": 1.04, "density_g_per_cm3": 5.05, "volume_Å3_per_atom": 28.92, "magnetic_order": "none", "dimensions_of_bonding": 3, "is_polar": false, "nearest_neighbours_Å": {"In–As": 2.62, "Sr–As": 3.03}, "neighbours": {"Sr1": "6 As (2 at 3.03, 2 at 3.22 and 2 at 3.30 Å) [SrAs₆ octahedron, angles 80 to 100°]", "Sr2": "6 As at 3.06 to 3.58 Å [SrAs₆ octahedron, uneven bonds, angles 77 to 103°]", "In": "4 As at 2.62 to 2.71 Å and 1 In at 3.30 Å [InAs₄ tetrahedron, angles 100 to 120°]", "As1": "2 In at 2.69 and 2.71 Å (75° apart) and 5 Sr at 3.19 to 3.58 Å", "As2": "2 In at 2.62 and 2.64 Å (114° apart) and 4 Sr at 3.03 to 3.22 Å"}, "shortest_distances_of_other_pairs_Å": {"Sr–In": 3.63, "Sr–Sr": 3.96}, "lowest_mixture_of_other_formulas": [{"formula": "Sr5In2As6", "space_group": "Pbam", "share_of_atoms": 0.722, "formation_energy_eV_per_atom": -1.149, "structure_is_by_analogy": true}, {"formula": "SrIn2As2", "space_group": "P6_3/mmc", "share_of_atoms": 0.278, "formation_energy_eV_per_atom": -0.797, "structure_is_from": "the Materials Project"}], "energy_above_that_mixture_meV_per_atom": 6}, "structure": {"cell": {"a": 13.756, "b": 10.799, "c": 7.013, "beta": 91.74}, "sites": [["Sr", "4e", 0, 0.0987, 0.25], ["Sr", "8f", 0.1221, 0.3731, 0.968], ["In", "8f", 0.2028, 0.1239, 0.592], ["As", "8f", 0.1085, 0.3317, 0.4732], ["As", "8f", 0.1524, 0.0926, 0.9464]], "relaxed_in": "r²SCAN+rVV10", "before_relaxation": {"source": "a guess, made by putting other elements into another crystal's structure, and relaxing or resizing it with learned potentials", "space_group": "C2/c", "cell": {"a": 13.802, "b": 10.838, "c": 7.053, "beta": 91.57}, "sites": [["Sr", "4e", 0, 0.0977, 0.25], ["Sr", "8f", 0.122, 0.373, 0.972], ["In", "8f", 0.2033, 0.1236, 0.5926], ["As", "8f", 0.1085, 0.3309, 0.4725], ["As", "8f", 0.1526, 0.0922, 0.9459]]}}, "notes_on_the_results": {"notes": ["Through its 6 As, Sr1 shares faces with 2 Sr, edges with 2 Sr and 4 In, and corners with 10 Sr (Sr–As–Sr 124 to 141°) and 4 In. Through its 6 As, Sr2 shares a face with 1 Sr, edges with 6 Sr and 3 In, and corners with 7 Sr (Sr–As–Sr 124 to 164°) and 6 In. Through its 4 As, In shares edges with 5 Sr and 1 In, and corners with 8 Sr and 2 In (In–As–In 114°).", "The crystal lies 22 meV per atom above another structure of this formula, one built by analogy with a form of Sr₃In₂P₄, in space group Pnnm. That structure has a formation energy of −1.067 eV per atom and 28.5 Å³ per atom, and is listed with 18 atoms in its primitive cell. On its own mesh of k-points, that structure's gap is 0.6 eV in r²SCAN+rVV10 (a full calculation, which looks between those k-points, may find it up to 1 eV narrower, or closed).", "The relaxed crystal is itself among the listed phases, one built by analogy with a form of Sr₃Al₂As₄.", "No moments survive from a start with parallel spins.", "The band gap is direct, at Γ.", "At its size, the gap in r²SCAN+rVV10 is typically 20 to 40% too narrow, by our tests, and can be under half the real one."], "on_the_method": {"known_error": "On compounds with a large volume per atom in our tests, it missed measured formation enthalpies by 0.06 eV per atom and volumes by 1.7% on average. Its competing phases and elements may have used any of our builds. Put on one zero, their energies agreed within 0.13 meV per atom in nine of ten, but about one magnetic run in fifty ended in another state."}}, "run_times": {"relaxation_and_ground_state": ["The learned potential PET-MAD, first guess at the structure, which DFT may not use (18 atoms): 12 s on 4 vCPUs (AMD EPYC).", "r²SCAN+rVV10 single point, 2 runs (18 atoms): 10 s (24 k-points, spin-polarised) and 17 s (90 k-points) on 16 vCPUs (AMD EPYC).", "r²SCAN+rVV10 relaxation (18 atoms, 24 k-points, 5 steps): 12 s on 16 vCPUs (AMD EPYC).", "r²SCAN+rVV10 single point with band energies (18 atoms, 24 k-points, bands at 50 k-points): 18 s on 16 vCPUs (AMD EPYC).", "r²SCAN+rVV10 single point with band energies (18 atoms, 24 k-points, bands at 5 k-points): 22 s on 4 vCPUs (AMD EPYC).", "Together these used 17 vCPU-minutes."]}}